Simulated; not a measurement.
{"formula": "Pb3Po2I2", "space_group": "C2/m", "property": "spin–orbit splittings at the band edges", "method": {"name": "r²SCAN with spin–orbit coupling", "program": "dft", "known_error": "In our tests on 11 semiconductors with no atom heavier than tellurium, r²SCAN's split-off energies were typically 5% under the measured ones (in Carrier and Wei, arXiv:cond-mat/0403409), while its gaps are usually too narrow, and its spin splittings have had only one test against measurement (Sakano et al., arXiv:1205.3005)."}, "notes": ["The bands, and so the gap, were made self-consistent with spin–orbit coupling, with no atom moved.", "The remaining notes are on the crystal's structure and ground state.", "Nearly all the compounds of Po from which the hull is built are copies of like elements' compounds, so a missing competing phase is likelier than usual.", "Without spin–orbit coupling, the gap in r²SCAN+rVV10 of a compound of Pb, Bi or Po can be far wider than the real one, as it is in PbTe and Bi₂Te₃.", "With spin–orbit coupling a gap in r²SCAN+rVV10 is usually too narrow, so it needn't be nearer the real one than the gap without."], "structure": {"cell": {"a": 15.279, "b": 4.649, "c": 7.893, "beta": 99.43}, "sites": [["Pb", "2a", 0, 0, 0], ["Pb", "4i", 0.2606, 0, 0.7798], ["Po", "4i", 0.3788, 0, 0.1478], ["I", "4i", 0.1183, 0, 0.3775]], "relaxed_in": "r²SCAN+rVV10", "starting_structure": "a guess, made by putting other elements into another crystal's structure, with its cell estimated from like compounds, by learned potentials and a fit to DFT's volumes"}, "values": {"r²SCAN_gap_without_the_coupling_eV": 1.05, "r²SCAN_gap_with_the_coupling_eV": 0.0}, "ground_state": {"method": "r²SCAN+rVV10", "program": "dft", "energy_above_hull_meV_per_atom": 24, "magnetic_order": "none"}, "notes_on_the_results": {"notes": ["With the coupling any gap is under 0.05 eV in this functional, so there are no band edges to tell of.", "HSE06 with the coupling keeps a gap, of 0.07 eV."]}, "run_times": {"this_property": ["r²SCAN single point, 2 runs (7 atoms): 4 s (36 k-points) and 26 s (128 k-points) on 4 vCPUs.", "r²SCAN single point with band energies, 4 runs (7 atoms, 36 k-points): from 7 s (bands at 10 k-points) to 23 s (bands at 61 k-points) on 4 vCPUs, summing to 58 s.", "r²SCAN+SOC single point with band energies (7 atoms, 36 k-points, with a search for the band edges over many further k-points): 2.0 min on 16 vCPUs (AMD EPYC).", "Together these used 39 vCPU-minutes."]}}